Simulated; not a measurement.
{"formula": "Ba2MgTeO6", "space_group": "Fm-3m", "property": "band gap under pressure", "method": {"name": "r²SCAN, from cells of slightly less and more volume with the shape and atoms relaxed, at 0 K", "program": "dft", "known_error": "In our tests of r²SCAN on nine mostly stiff crystals without moments, the gap's dE/d ln V was on average 1.0 eV from the measured one and its dE/dP 7 meV per GPa, though a soft crystal's error per GPa can be many times that."}, "notes": ["The slopes leave out spin–orbit coupling, which can change them.", "The remaining notes are on the crystal's structure and ground state.", "The gap in r²SCAN is typically 20 to 30% too narrow, by our tests."], "values": {"gap_slope_with_pressure_meV_per_GPa": 58.6, "gap_slope_with_log_volume_eV": -7.38, "least_direct_gap_slope_with_log_volume_eV": -7.38, "hydrostatic_bulk_modulus_GPa": 126}, "structure": {"cell": {"a": 8.138}, "sites": [["Ba", "8c", 0.25, 0.25, 0.25], ["Mg", "4a", 0, 0, 0], ["Te", "4b", 0.5, 0.5, 0.5], ["O", "24e", 0.2617, 0, 0]], "relaxed_in": "r²SCAN", "starting_structure": "a calculated one from the Materials Cloud three-dimensional crystals database, as copied in the data set Massive Atomic Diversity"}, "ground_state": {"method": "r²SCAN", "program": "dft", "energy_above_hull_meV_per_atom": 0, "band_gap_eV": 2.91, "band_gap_with_spin_orbit_eV": 2.91, "magnetic_order": "none"}, "notes_on_the_results": {"notes": ["With 2% less and more volume (steps of 0.02 in ln V), and the shape and atoms relaxed, the pressure changes by +2.64 and −2.40 GPa, which is a bulk modulus of 126 GPa.", "The r²SCAN gap changes by +150 meV when squeezed and by −145 meV when stretched, so dE/d ln V is −7.38 eV and dE/dP is 58.6 meV per GPa.", "The gap stays direct, so the least direct gap has nearly the same slope."]}, "run_times": {"this_property": ["r²SCAN relaxation in a fixed cell, 3 runs (10 atoms, 7×7×7 k-mesh): from 4 s (1 step) to 23 s (3 steps) on 4 vCPUs (AMD EPYC), summing to 35 s.", "r²SCAN single point with band energies, 3 runs (10 atoms, 4×4×4 k-mesh, bands at 22 k-points): 4 to 6 s each on 4 vCPUs (AMD EPYC), summing to 15 s.", "Together these used 3.3 vCPU-minutes."]}}